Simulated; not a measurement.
{"material": "amorphous B₄₈Al₂₉P₁₄Si₉ oxide", "family": "silicate glasses and oxynitrides", "design": {"base": "B", "second": "Si", "second_percent": 9, "third": "Al", "third_percent": 29, "fourth": "P", "fourth_percent": 14, "nitrogen": 0}, "nominal_atomic_percent": {"Al": 10.8, "B": 17.88, "O": 62.76, "P": 5.21, "Si": 3.35}, "method": "One cell of this glass, which learned potentials quenched from the melt and DFT then relaxed. One cell's values scatter about the glass's. Springs kept the hot anions from pairing. So fast a quench leaves more disorder than a real glass has, and the composition may really crystallise or unmix. VASP then calculated the cells in r²SCAN+rVV10 at one k-point, without spin. A learned potential proposes how the ions follow a strain or a field, and directions in which it slides are pinned. That can leave one cell's modulus a fifth too high. The moduli are Voigt's averages, an upper bound. Neighbours are counted within 1.32 times the cation's usual distance to its three nearest anions, and their means are over the cations. The mean bond length averages each kind of bond's median. The formation energy is from the elements' crystals and molecules, with no correction. The electrons' responses are plain r²SCAN's. The spectrum is of independent electrons on a finer mesh, with the empty bands raised by HSE06's shift. Tauc's line is fitted where α is 30,000 to 200,000 per cm, and no gap is given where it ends well below the cells' lowest transitions. The index is at 633 nm, from ε∞ in a finite field, with that spectrum's dispersion.", "check_against_measurements": {"summary": "Against measurements on dense films and bulk glasses of oxides and oxynitrides, this method's mean error, and its root-mean-square error in a change, were: density 1% low and 5% (45 cases); Young's modulus 18% low and 21% (29 cases); index 1% high and 3% (34 cases); dielectric constant κ 3% low and 37% (76 cases); Tauc gap 13% low and 23% (31 cases, and 1 with no value). Over amorphous materials of all sorts, they were 1% high and 2% for 50 bond lengths, and 1% high and 13% for 53 coordination numbers. No formation energy or thermal conductivity was compared.", "properties": {"density": {"bar": "met", "least_change_taken_as_resolved": "12%"}, "Young's modulus": {"bar": "missed, with an error in a change of 21% (23% among films), against a bar of 11% and 64% for predicting no change", "least_change_taken_as_resolved": "26%"}, "refractive index": {"bar": "missed, with an error in a change of 4.1% among films, against a bar of 3.5% and 19% for predicting no change", "least_change_taken_as_resolved": "7%"}, "dielectric constant κ": {"bar": "missed, with an error in a change of 37% (45% among films), against a bar of 15% and 90% for predicting no change", "least_change_taken_as_resolved": "57%"}, "Tauc gap": {"bar": "missed, with an error in a change of 23%, against a bar of 9% and 39% for predicting no change", "least_change_taken_as_resolved": "26%"}, "mean bond length": {"bar": "missed, with an error in a change of 2.7% among films, against a bar of 2% and 22% for predicting no change", "least_change_taken_as_resolved": "4%"}, "mean coordination number": {"bar": "missed, with an error in a change of 13% (15% among films), against a bar of 10% and 69% for predicting no change", "least_change_taken_as_resolved": "17%"}}}, "atoms_in_the_cell": {"Al": 11, "B": 18, "O": 62, "P": 5, "Si": 3}, "density_g_per_cm3": 2.256, "youngs_modulus_gpa": 44.243, "mean_coordination": 3.649, "mean_bond_length_angstrom": 1.566, "formation_energy_ev_per_atom": -2.727, "static_dielectric_constant": 4.455, "refractive_index": 1.504, "tauc_gap_ev": 7.387, "bulk_modulus_gpa": 24.158, "shear_modulus_gpa": 18.515, "electronic_dielectric_constant": 2.237, "hse06_gap_between_levels_at_gamma_ev": 6.858, "failures": [], "structure_from_the_learned_potential": {"cubic_cell_side_angstrom": 10.873, "positions_angstrom": {"Al": [[4.426, 0.499, 8.022], [4.043, 10.025, 5.294], [6.26, 5.628, 5.078], [8.667, 2.111, 7.415], [7.706, 2.135, 0.966], [0.242, 5.177, 3.501], [2.558, 10.231, 2.451], [1.854, 5.541, 1.298], [8.824, 8.314, 6.978], [3.957, 3.955, 7.273], [4.782, 5.949, 9.128]], "B": [[6.156, 0.993, 10.081], [8.963, 5.775, 5.706], [1.862, 4.516, 5.645], [4.642, 5.425, 0.99], [5.189, 2.982, 9.024], [10.445, 1.384, 9.369], [3.556, 1.701, 3.703], [9.559, 3.53, 4.997], [1.621, 7.739, 2.474], [5.058, 3.513, 4.68], [6.1, 3.977, 2.385], [0.564, 7.979, 0.269], [9.514, 6.983, 1.751], [10.801, 8.869, 8.815], [4.965, 9.216, 2.719], [1.187, 0.805, 0.282], [6.406, 0.682, 6.12], [0.364, 5.524, 9.564]], "O": [[7.117, 1.43, 6.941], [0.69, 8.533, 9.908], [1.762, 8.842, 3.182], [0.905, 4.144, 2.038], [2.973, 2.435, 2.727], [9.426, 6.964, 6.086], [0.638, 9.555, 7.771], [9.882, 5.131, 9.74], [9.077, 9.76, 5.935], [5.281, 6.748, 5.988], [1.296, 4.168, 4.495], [2.373, 9.776, 5.96], [2.457, 7.934, 7.716], [2.951, 10.425, 8.267], [1.844, 5.898, 6.002], [1.513, 2.117, 0.572], [9.489, 2.758, 6.056], [4.55, 2.299, 4.446], [0.668, 5.997, 8.314], [6.139, 8.632, 2.162], [8.216, 7.548, 1.797], [6.995, 0.038, 4.987], [4.7, 9.013, 6.734], [7.088, 8.335, 6.818], [5.81, 2.396, 10.039], [5.568, 0.136, 9.234], [5.85, 4.922, 1.463], [9.316, 0.377, 4.037], [5.103, 4.155, 5.879], [8.358, 3.582, 0.117], [3.243, 0.377, 3.916], [9.398, 3.073, 3.715], [5.52, 7.317, 8.398], [1.576, 10.695, 1.103], [7.731, 5.251, 5.879], [6.898, 6.848, 3.844], [3.333, 5.546, 8.119], [2.482, 3.619, 6.451], [0.422, 0.546, 10.025], [4.869, 9.139, 4.061], [1.249, 5.487, 10.542], [9.833, 6.024, 2.591], [9.866, 4.921, 5.006], [4.118, 9.751, 1.856], [4.681, 6.212, 10.773], [9.138, 1.446, 1.663], [4.282, 2.326, 8.167], [1.466, 6.445, 2.903], [9.553, 8.523, 8.536], [10.224, 7.607, 0.757], [8.101, 9.094, 3.705], [8.398, 3.494, 8.5], [7.11, 0.755, 0.097], [1.712, 7.731, 1.035], [3.485, 5.096, 1.585], [5.742, 4.335, 3.765], [5.038, 0.461, 6.282], [5.297, 4.296, 8.646], [6.674, 2.806, 2.21], [0.536, 1.641, 3.014], [9.658, 1.023, 8.353], [10.42, 2.739, 9.806]], "P": [[9.219, 3.733, 9.761], [5.648, 7.861, 6.975], [2.136, 9.442, 7.422], [8.377, 10.262, 4.715], [7.273, 7.952, 2.915]], "Si": [[2.035, 6.354, 7.526], [9.797, 1.636, 3.065], [1.484, 2.62, 2.108]]}}, "structure_relaxed_by_dft": {"cubic_cell_side_angstrom": 10.823, "positions_angstrom": {"Al": [[4.4, 0.457, 7.993], [4.003, 10.003, 5.255], [6.245, 5.635, 5.063], [8.568, 2.162, 7.374], [7.671, 2.116, 0.965], [0.201, 5.068, 3.436], [2.525, 10.173, 2.432], [1.875, 5.561, 1.306], [8.778, 8.334, 6.973], [3.937, 3.894, 7.251], [4.755, 5.907, 9.079]], "B": [[6.135, 0.924, 10.065], [8.942, 5.81, 5.705], [1.841, 4.419, 5.583], [4.647, 5.431, 1.022], [5.161, 2.933, 9.023], [10.32, 1.36, 9.327], [3.57, 1.697, 3.641], [9.535, 3.548, 4.967], [1.6, 7.68, 2.534], [5.063, 3.503, 4.672], [6.112, 3.967, 2.391], [0.604, 7.921, 0.282], [9.474, 6.918, 1.724], [10.755, 8.814, 8.801], [4.938, 9.187, 2.691], [1.135, 0.733, 0.256], [6.329, 0.749, 6.079], [0.397, 5.488, 9.527]], "O": [[7.006, 1.523, 6.906], [0.737, 8.454, 9.865], [1.754, 8.799, 3.213], [0.952, 4.107, 1.97], [3.027, 2.411, 2.626], [9.411, 7.005, 6.067], [0.62, 9.499, 7.74], [9.866, 5.115, 9.764], [9.008, 9.792, 5.942], [5.234, 6.747, 5.941], [1.252, 4.051, 4.446], [2.345, 9.771, 5.932], [2.425, 7.876, 7.608], [2.928, 10.337, 8.258], [1.827, 5.809, 5.928], [1.54, 2.038, 0.509], [9.39, 2.752, 5.997], [4.547, 2.3, 4.4], [0.665, 5.927, 8.254], [6.13, 8.619, 2.147], [8.215, 7.561, 1.821], [6.951, 0.11, 4.959], [4.675, 9.005, 6.707], [7.046, 8.312, 6.784], [5.792, 2.339, 10.029], [5.559, 0.087, 9.188], [5.861, 4.903, 1.456], [9.261, 0.428, 4.013], [5.098, 4.126, 5.879], [8.287, 3.568, 0.111], [3.222, 0.384, 3.877], [9.474, 3.115, 3.658], [5.472, 7.285, 8.351], [1.514, 10.573, 1.086], [7.706, 5.29, 5.891], [6.88, 6.848, 3.833], [3.322, 5.498, 8.052], [2.479, 3.541, 6.403], [0.314, 0.488, 9.987], [4.843, 9.115, 4.037], [1.307, 5.477, 10.483], [9.748, 5.88, 2.483], [9.83, 4.941, 4.997], [4.08, 9.698, 1.819], [4.649, 6.175, 10.723], [9.14, 1.47, 1.623], [4.246, 2.281, 8.162], [1.397, 6.393, 2.955], [9.494, 8.488, 8.546], [10.211, 7.577, 0.773], [8.054, 9.096, 3.723], [8.378, 3.558, 8.452], [7.076, 0.693, 0.153], [1.735, 7.638, 1.078], [3.507, 5.164, 1.687], [5.759, 4.335, 3.768], [4.967, 0.489, 6.237], [5.271, 4.247, 8.638], [6.664, 2.779, 2.232], [0.595, 1.6, 2.96], [9.511, 1.036, 8.315], [10.348, 2.716, 9.775]], "P": [[9.176, 3.739, 9.733], [5.609, 7.843, 6.939], [2.11, 9.391, 7.38], [8.329, 10.278, 4.708], [7.256, 7.955, 2.917]], "Si": [[2.019, 6.293, 7.444], [9.807, 1.645, 3.024], [1.527, 2.587, 2.034]]}}, "run_times": ["melt and quench on the learned potential PET-MAD-S 1.6 (with VASP's single points, to correct its pressure), 6 runs (99 to 102 atoms): 4,581 to 6,626 s each on 4 vCPUs (AMD EPYC).", "r²SCAN+rVV10 relaxation in VASP, 6 runs (99 to 102 atoms): 341 to 1,201 s each on 16 vCPUs (AMD EPYC).", "r²SCAN response to a field in VASP, 4 runs (99 to 102 atoms): 1,216 to 1,888 s each on 16 vCPUs (AMD EPYC).", "r²SCAN+rVV10 force constants in VASP, 4 runs (99 to 102 atoms): 540 to 930 s each on 16 vCPUs (AMD EPYC).", "r²SCAN+rVV10 elastic constants in VASP, 6 runs (99 to 102 atoms): 780 to 1,186 s each on 16 vCPUs (AMD EPYC).", "HSE06 levels in VASP, 4 runs (99 to 102 atoms): 108 to 184 s each on 16 vCPUs (AMD EPYC).", "r²SCAN optical spectrum in VASP, 4 runs (99 to 102 atoms): 421 to 562 s each on 16 vCPUs (AMD EPYC, Intel Xeon).", "r²SCAN response to a field in VASP (again, by damped steps, as the Born charges had missed their sum rule) (99 atoms): 1,932 s on 16 vCPUs (AMD EPYC)."]}